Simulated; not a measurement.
{"film": "amorphous In₂O₃", "defect": "one added H", "method": "Plane-wave PAW DFT in VASP 6.6.1, with the potentials In_d, Ga_d_GW, Zn, O and H, at 450 eV, in a periodic amorphous cell of about 72 metal atoms, made self-consistent at the one k-point (¼, ¼, ¼). Each run begins with a rough one in PBEsol, which in a charged cell gives a BRMIX warning, as it starts from neutral atoms. Every run is a single point at a structure that r²SCAN relaxed in our DFT code, in a cell that a learned potential had quenched. A defect's structure is a minimum from a search about one site. It needn't be the lowest there, nor its charge the stable one. The cell has one defect for about 100 O, and a uniform background cancels any charge. Its O are matched to the perfect film's by the least movement, which also names any vacant site, and a distance from the defect is from the nearest of that site and its H. r²SCAN and LAK are meta-GGAs, and HSE06 is a screened hybrid. A shift is a core electron's binding energy, as XPS sees it, less its element's mean in the perfect cell. An initial-state shift has no hole, and is that of the depth of r²SCAN's 1s level, for the metals too. A shift with the hole comes from the cost in total energy of taking an electron from one atom's O 1s, In 3d, Ga 2p or Zn 2p shell and out of the cell, while the valence electrons relax, without spin, and the atoms and the other core electrons are held. That cost less the 1s level's depth is set against its mean over eight O, or two atoms of that metal, drawn at random from the perfect cell, and the difference is added to the initial-state shift. A defect's cell is aligned with the perfect one on the levels of the half of the atoms that lie furthest from the defect. The atoms described are any hydroxyl's O, the nearest metal to any H on metal and, where electrons are trapped, the nearby metal or pair of metals whose spheres gain most s electrons in r²SCAN. Beside an H, those must also match the metals that hold the electrons in our DFT code. If that leaves no O or no metal, the most changed one is added, which is that within 4 Å whose 1s level the defect moves most, up or down. In, Ga and Zn count as bonded to O within 2.65, 2.35 and 2.5 Å, and to H within 2.45, 2.2 and 2.25, and H to O within 1.3.", "film's_making": "The film is modelled by 7 cubic, periodic and stoichiometric cells of 180 atoms, with no surface and no hydrogen of their own. A learned potential cooled each from a melt, at 30 K/ps from 1,900 to 700 K, at no pressure. Most compositions were cooled more slowly, but those like this one then tend to crystallise. 5 more of this film's cells were dropped for beginning to crystallise. r²SCAN relaxed the cells to zero pressure, though a cube keeps a shear stress of about 1 GPa, and aged them: it put a vacancy (neutral, and +2) or a proton at each O, or a hydride beside each metal atom, relaxed, undid that and relaxed again, and kept any form that was over 0.04 eV lower with no O–O or metal–metal bond. A wider search can still find lower ones. A sputtered or ALD film isn't made so, and its structure may differ.", "known_errors": "An initial-state shift can have the wrong sign beside a defect: in our first 450 or so defects, r²SCAN's hole added 0.4 to 1.0 eV at a hydroxyl, and took 0.3 to 1.0 eV from a metal with trapped electrons, 0.2 ± 0.1 from a hydride's metal and 0.1 ± 0.2 from an O beside a vacancy. Beside a charged defect that was alone, with no free carriers, the shifts would be roughly 0.2 eV higher for each positive charge and lower for each negative one, which can be 100% of them, and that isn't added. The few drawn atoms leave the zero of the shifts with a hole unsure by about 0.04 eV, or 8% of a shift of 0.5 eV. In five defects' cells, a cutoff of 600 eV or four k-points moved r²SCAN's shifts by at most 0.01 eV, or 2% of their mean size. Between gases, such shifts were within about 5% of those of PySCF with all electrons, though each metal had only two or three gases. No larger cell was tried, and no second code has repeated a film.", "lab_check": "Against hydroxyls' measured O 1s shifts in eight crystalline hydroxides and oxyhydroxides, r²SCAN's were 14% (0.16 eV) off on average, mostly too small, which passes our bar of 25%. LAK's and HSE06's were 12% off. In amorphous InGaZnO₄, ZnGa₂O₄ and ZnAl₂O₄, seven separations of O 1s from a metal's line, less the same in that metal's own oxide, were 92% (0.23 eV) off in r²SCAN, which misses that bar, though the sources themselves scatter by 0.1 to 0.3 eV. The shifts of metal–metal bonds in GaSe and InSe had the right sign and were 33% too small, but are too few for a test. No shift at a vacancy or a hydride was checked.", "series": "XPS shifts: added H atoms in amorphous In₂O₃", "cell": {"name": "cell 2, site 110", "atoms_with_no_defect": "In72 O108", "side_Å": 13.55, "film's_density_g/cm³": 6.77}, "charge": "−1", "hydrogen_is": "H on metal", "atoms_within_4_Å_of_the_defect_or_described_below,_by_their_numbers_in_this_cell,_xyz_in_Å": "H 180: 0.00 0.00 0.00; In 19: -1.02 1.22 -0.82; In 59: 0.78 -0.45 1.63; O 87: 0.17 -2.20 0.70; O 169: 0.94 1.61 -1.79; O 96: -2.18 -0.97 -1.20; O 127: 2.66 0.16 0.70; In 52: 2.32 0.09 -1.50; In 66: -0.67 -2.55 -1.18; O 159: -0.41 2.83 0.43; O 164: -0.41 0.81 2.80; O 102: 0.99 -1.53 -2.32; O 157: -2.63 1.31 0.57; In 15: -3.34 -0.69 0.53; O 72: -1.77 2.21 -2.46; In 53: -1.26 2.68 2.31; In 38: 1.10 3.56 -0.72; O 132: 1.23 -1.07 3.59", "about_this_form": ["This form came from a search for H on metal, which usually isn't the lowest at this charge: in r²SCAN a hydroxyl beside a metal–metal bond is often lower."], "atoms": [{"line": "O 1s of atom 169", "is": "the most changed O within 4 Å", "neighbours_(and_how_many_O_each_metal_has)": "In at 2.07 Å (5 O), In at 2.23 Å (5 O), In at 2.23 Å (5 O), In at 2.45 Å (6 O)", "from_the_defect_Å": 2.59, "in_the_perfect_film": "In at 2.06 Å (5 O), In at 2.13 Å (5 O), In at 2.27 Å (5 O), In at 2.40 Å (5 O)", "moved_from_there_Å": 1.48, "initial-state_shift_in_r²SCAN_eV": -0.21, "of_which_the_change_from_the_perfect_film_eV": -0.65, "shift_with_the_hole_eV": {"r²SCAN": -0.37, "LAK": -0.39, "HSE06": -0.4}}, {"line": "In 3d of atom 19", "is": "the nearest metal to an H on metal", "neighbours": "O at 2.06, 2.13, 2.13, 2.23 and 2.51 Å; H at 1.79 Å; nearest metal In at 3.16 Å", "from_the_defect_Å": 1.79, "in_the_perfect_film": "O at 2.02, 2.06, 2.08, 2.19 and 2.27 Å; nearest metal In at 3.16 Å", "moved_from_there_Å": 0.31, "initial-state_shift_in_r²SCAN_eV": -0.1, "of_which_the_change_from_the_perfect_film_eV": -0.16, "shift_with_the_hole_eV": {"r²SCAN": -0.26, "LAK": -0.28, "HSE06": -0.27}}], "other_atoms_within_4_Å": {"columns": "the atom (and its neighbours), its distance from the defect in Å, its initial-state shift in r²SCAN, and the change in that from the perfect film, in eV", "rows": ["In 59 (4 O and 1 H, was 5 O) 1.86 0.30 0.25", "O 87 (In3) 2.31 -0.04 -0.17", "O 96 (In4) 2.67 0.64 -0.17", "O 127 (In4) 2.75 0.64 0.31", "In 52 (5 O) 2.76 0.26 -0.14", "In 66 (6 O) 2.89 0.00 0.04", "O 159 (In3) 2.89 -0.65 -0.19", "O 164 (In4) 2.95 0.02 0.05", "O 102 (In4) 2.95 0.14 -0.03", "O 157 (In4) 3.00 -0.12 -0.19", "In 15 (5 O) 3.45 0.22 0.04", "O 72 (In3) 3.75 0.14 0.09", "In 53 (6 O) 3.76 -0.12 0.05", "In 38 (5 O) 3.79 -0.20 -0.27", "O 132 (In3) 3.94 -0.23 0.29"]}, "initial-state_shifts_in_r²SCAN_of_the_cell's_108_O": {"mean_change_from_the_perfect_film_of_the_10_within_4_Å_eV": -0.07, "greatest_eV": {"here": 1.03, "at_the_same_sites_in_the_perfect_film": 0.89}, "number_over_+0.8_eV": {"here": 2, "at_the_same_sites_in_the_perfect_film": 2}}, "rough_addition_to_the_shifts_beside_the_defect_if_it_were_alone,_with_no_background_or_free_carriers,_as_a_point_charge_in_the_film's_calculated_static_permittivity_eV": -0.15, "mean_seconds_for_one_hole_on_16_vCPUs,_with_the_last_two_starting_from_r²SCAN's_orbitals": {"the start in PBEsol": 270, "r²SCAN": 432, "LAK": 623, "HSE06": 2276}, "run_times": ["r²SCAN ground state, with core levels and field gradients, in VASP, 2 runs (180 to 181 atoms): 587 to 874 s each on 16 vCPUs (AMD EPYC).", "single points with a core hole in r²SCAN, then LAK, then HSE06, in VASP, 2 runs (181 atoms): 2,678 to 4,528 s each on 16 vCPUs (AMD EPYC, Intel Xeon).", "LAK ground state, with core levels and field gradients, in VASP (181 atoms): 878 s on 16 vCPUs (AMD EPYC).", "HSE06 ground state, with core levels and field gradients, in VASP (181 atoms): 2,195 s on 16 vCPUs (AMD EPYC)."]}